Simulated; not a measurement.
{"formula": "C14H4O6", "space_group": "P2_1/c", "property": "relaxed structure and formation energy", "method": {"name": "r²SCAN+rVV10", "program": "dft", "known_error": "On molecular and organic crystals with hydrogen in our tests, none with a Hubbard U, it put 14 formation energies 0.1 eV per atom below their measured enthalpies, and made volumes 5% too small, on average. Its competing phases and elements may have used any of our builds. Put on one zero, their energies agreed within 0.13 meV per atom in nine of ten, but about one magnetic run in fifty ended in another state."}, "notes": ["A learned potential took the relaxation's first steps, and DFT finished it. No distortion of lower symmetry was looked for, except any that an order of spins or orbitals brings, so the crystal may be unstable against one.", "The hull is built from a list of measured and predicted phases of these elements, in the same method. Most of those were relaxed by a learned potential and then loosely by DFT, which in a few left the potential's cell as it was.", "The cohesive energy is relative to free atoms, and not to free molecules.", "An organic compound can lie far above the hull and still keep, since its bonds change only over high barriers.", "The groups are judged by their atoms' distances, and leave out bonds to metals.", "A label such as C1 counts that element's sites, in the structure's order.", "The formation energy is relative to graphite, H₂ molecules and O₂ molecules.", "Our list of phases has no other structure of this formula, so none was compared."], "caution": "Some of these results are doubtful; see the notes after them.", "structure": {"cell": {"a": 7.824, "b": 5.224, "c": 12.257, "beta": 107.52}, "sites": [["C", "4e", 0.0078, 0.103, 0.4643], ["C", "4e", 0.1328, 0.5807, 0.6868], ["C", "4e", 0.1486, 0.7035, 0.1142], ["C", "4e", 0.1793, 0.2024, 0.4739], ["C", "4e", 0.1963, 0.0877, 0.8983], ["C", "4e", 0.3153, 0.6009, 0.1231], ["C", "4e", 0.3306, 0.1037, 0.553], ["H", "4e", 0.4337, 0.6793, 0.1844], ["H", "4e", 0.4602, 0.1877, 0.5609], ["O", "4e", 0.0377, -0.0108, 0.8251], ["O", "4e", 0.2551, 0.0268, 0.2547], ["O", "4e", 0.3329, -0.0102, 0.895]], "relaxed_in": "r²SCAN+rVV10", "before_relaxation": {"source": "a measured one from the Crystallography Open Database", "space_group": "P2_1/c", "cell": {"a": 7.88, "b": 5.322, "c": 12.601, "beta": 107.26}, "sites": [["C", "4e", 0.0071, 0.0996, 0.4644], ["C", "4e", 0.1327, 0.5949, 0.6856], ["C", "4e", 0.1477, 0.692, 0.1136], ["C", "4e", 0.1773, 0.1997, 0.4742], ["C", "4e", 0.1938, 0.0957, 0.8988], ["C", "4e", 0.3113, 0.5886, 0.1225], ["C", "4e", 0.326, 0.1094, 0.5525], ["H", "4e", 0.416, 0.644, 0.173], ["H", "4e", 0.442, 0.177, 0.559], ["O", "4e", 0.0363, 0.0027, 0.8262], ["O", "4e", 0.2526, 0.0061, 0.252], ["O", "4e", 0.3278, 0.0002, 0.8953]]}}, "values": {"formation_energy_eV_per_atom": -0.402, "energy_above_hull_meV_per_atom": 211, "cohesive_energy_eV_per_atom": 6.0, "band_gap_eV": 1.88, "gap_is_direct": false, "least_direct_gap_eV": 1.91, "density_g_per_cm3": 1.86, "volume_Å3_per_atom": 9.95, "magnetic_order": "none", "covalent_groups_of_non_metals_per_formula_unit": {"C14H4O6": 1}, "dimensions_of_bonding": 0, "is_polar": false, "nearest_neighbours_Å": {"C–H": 1.08, "C–O": 1.2, "C–C": 1.38}, "neighbours": {"C1, C3 and C4": "3 C at 1.38 to 1.47 Å", "C2 and C5": "2 O (1 at 1.20 and 1 at 1.38 to 1.39 Å) and 1 C at 1.46 to 1.47 Å", "C6 and C7": "1 H at 1.08 Å and 2 C at 1.38 to 1.40 Å (C–C–C 120°)", "H1 and H2": "1 C at 1.08 Å", "O1": "2 C at 1.38 and 1.39 Å (126° apart)", "O2 and O3": "1 C at 1.20 Å"}, "lowest_mixture_of_other_formulas": [{"formula": "C", "share_of_atoms": 0.5}, {"formula": "CO2", "space_group": "Pa-3", "share_of_atoms": 0.25, "formation_energy_eV_per_atom": -1.384, "structure_is_from": "the Materials Project"}, {"formula": "H2O", "space_group": "R-3", "share_of_atoms": 0.25, "formation_energy_eV_per_atom": -1.067, "structure_is_from": "the Materials Project"}], "energy_above_that_mixture_meV_per_atom": 211}, "measured": ["Measured at 296 K: a = 7.880 Å, b = 5.322 Å, c = 12.601 Å and β = 107.26° (Blackburn et al., Acta Crystallographica C, 1997; COD 2006823). The relaxed volume is 5.3% smaller. In the measured cell, the relaxed fractional coordinates put every atom but H within 0.12 Å of its measured place, and every H within 0.26 Å. A measured place of H is often rough, above all where it was found with X-rays, which hardly see H and put it too near the atom that it is bonded to.", "Measured: volume 10.51 Å³/atom (296 K, diffraction)."], "notes_on_the_results": {"notes": ["Its volume ends 5% smaller than in the measured structure from which it began. The calculation leaves out thermal and zero-point expansion.", "The strongest bonds, judged by their lengths, form separate C₁₄H₄O₆ groups, and the shortest contact between those is H–O at 2.21 Å. Between atoms other than H it is C–O at 2.80 Å.", "No moments survive from a start with parallel spins.", "The band gap is indirect, from a point near k = (0, 0.4, 0) to the zone-boundary point k = (0, 0.5, 0). At their nearest, the two edges' k-points lie 0.12 Å⁻¹ apart. The least direct gap lies at a point near k = (0, 0.46, 0). Here k is in the reciprocal axes of the conventional cell.", "In our tests on crystals of molecules, so narrow a gap in r²SCAN+rVV10 was typically 25 to 40% narrower than HSE06's, which may itself be too narrow."]}, "run_times": {"relaxation_and_ground_state": ["The learned potential PET-MAD, first guess at the structure, which DFT may not use (48 atoms): 22 s on 4 vCPUs (AMD EPYC).", "r²SCAN+rVV10 single point (48 atoms, 18 k-points, spin-polarised): 9 s on 16 vCPUs (AMD EPYC).", "r²SCAN+rVV10 relaxation, 2 runs (48 atoms): 19 s (18 k-points, 11 steps) and 20 s (105 k-points, 2 steps) on 16 vCPUs (AMD EPYC).", "r²SCAN+rVV10 single point with band energies, 3 runs (48 atoms, 18 k-points): from 9 s (bands at 31 k-points) to 17 s (bands at 73 k-points) on 16 vCPUs (AMD EPYC), summing to 36 s.", "Together these used 24 vCPU-minutes."]}}